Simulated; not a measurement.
{"formula": "CaMoF5", "space_group": "P2_1/c", "property": "orbital make-up of the electronic states", "method": {"name": "r²SCAN+U (U = 2.7 eV on Mo), with Löwdin's projections of the states", "program": "our DFT code", "known_error": "In our tests on eleven compounds of Cr to Ni, VASP's U, which acts on other orbitals than our DFT code's, gave the d states 1 to 9 points more of the valence edge, in one made the lowest empty state another band's, and moved the d states' centre up by up to 0.4 eV and the anion's p down by up to 0.6 in the five where those were compared, while another choice of orbitals often changes a share by 10 to 60% of itself."}, "notes": ["Our DFT code projects the states on free atoms' orbitals, made orthogonal by Löwdin's method, and our own script averages over energy, so counts and shares are approximate.", "A shell's centre is the mean energy of the middle 80% of its filled states, over all its element's atoms, and its marks are the means around their 10% and 90% points. Its count includes its share of the bonds, so a formally empty shell has one too.", "What a shell has below the lowest energy that is counted, as in the 2s bands of N, O and F, is left out, so its count can be short.", "Energies are from the valence-band top, and states are counted down to −12 eV. A shell may have gaps between its marks, so its centre is a mean and needn't be a level. Weight in a distant band can pull a mark far out, and the centre too.", "The U lowers the filled states of the shell that it acts on and raises the empty ones, so these figures depend on its size.", "The shares of the highest filled and the lowest empty state are means over any states that are degenerate with them. Those within 0.3 eV can differ, since a flatter band nearby can outweigh that state.", "The rest of the states lies in shells that aren't named, such as most elements' outer s, or in no orbital, as between the atoms. Most metals' empty p shells aren't projected on, so their neighbours' counts and shares take in part of that weight.", "The empty d shell of Ca is projected on for the shares, and not for the counts.", "The d shell of Ca is wide enough to take in part of the neighbours' states, so its weight in the filled states can be too high.", "The remaining notes are on the crystal's structure and ground state.", "The gap in r²SCAN+U may be too narrow, but a U on Mo or W can also open a gap in a crystal that is really a metal.", "r²SCAN+U can choose the wrong magnetic order, or give one to a crystal that really has none."], "caution": "The crystal's structure or ground state is in some doubt; see the notes after the results.", "structure": {"cell": {"a": 5.531, "b": 10.665, "c": 7.755, "beta": 109.42}, "sites": [["Ca", "4e", 0.0313, 0.0172, 0.2538], ["Mo", "4e", 0.3914, 0.2452, 0.6015], ["F", "4e", 0.0907, 0.1167, 0.5547], ["F", "4e", 0.1436, 0.1058, -0.0009], ["F", "4e", 0.3019, 0.6413, 0.3561], ["F", "4e", 0.3636, 0.1803, 0.343], ["F", "4e", 0.3776, 0.5974, 0.7959]], "relaxed_in": "r²SCAN+U (U = 2.7 eV on Mo)", "starting_structure": "a calculated one from the Alexandria database"}, "values": {"filled_shells": {"Mo 4d": {"electrons_per_atom": 3.8, "centre_eV": -2.59, "lower_mark_eV": -6.3, "upper_mark_eV": -0.1}, "F 2p": {"electrons_per_atom": 5.7, "centre_eV": -4.44, "lower_mark_eV": -6.1, "upper_mark_eV": -3.2}}, "shares_within_0.3_eV_of_the_valence_band_top_percent": {"Mo 4d": 66, "F 2p": 30, "Ca 3d": 1, "the rest": 2}, "shares_within_0.3_eV_of_the_conduction_band_bottom_percent": {"Mo 4d": 71, "F 2p": 8, "Ca 3d": 2, "the rest": 19}, "shares_of_the_highest_filled_state_percent": {"Mo 4d": 65, "F 2p": 34, "the rest": 2}, "shares_of_the_lowest_empty_state_percent": {"Mo 4d": 59, "F 2p": 6, "Ca 3d": 3, "the rest": 32}, "other_spins_edge_below_the_valence_band_top_eV": 2.99, "other_spins_edge_above_the_conduction_band_bottom_eV": 0.42, "top_and_bottom_have_opposite_spins": false}, "ground_state": {"method": "r²SCAN+U", "program": "our DFT code", "energy_above_hull_meV_per_atom": 37, "magnetic_order": "ferromagnetic", "kind_of_order_is_decided_in_this_method": false}, "notes_on_the_results": {"notes": ["The remaining notes are on the crystal's structure and ground state.", "Another structure of this formula, one from the Materials Project in space group C2/c, lies 5 meV per atom below the crystal.", "The magnetic order is undecided, since the lowest states are too close to rank with confidence.", "The gap depends on the order: in r²SCAN+U and on the same k-points, another state, with opposed spins and no net moment, has a gap that is 0.09 eV wider."]}, "run_times": {"this_property": ["Our DFT code, r²SCAN+U single point with density of states, 2 runs (28 atoms, 60 k-points, 528-point k-mesh for the density of states, spin-polarised): 3.3 to 4.6 min each on 16 vCPUs (AMD EPYC).", "Of these, the runs added for the analysis of the shells (methods run: r²SCAN+U) used 53 vCPU-minutes.", "Of these, the runs added for the analysis of the band edges (methods run: r²SCAN+U) used 74 vCPU-minutes.", "A calculation may also rest on runs that weren't added for it."]}}